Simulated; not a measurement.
{"formula": "Cr2(PO4)(P2O7)", "space_group": "C2/c", "property": "vacancy", "of": {"defect": "Cr vacancy", "charge": 0}, "method": {"name": "r²SCAN+U (U = 1 eV on Cr) supercell, relaxed in a fixed cell", "program": "dft", "known_error": ""}, "notes": ["It is in a ferromagnetic supercell of 96 atoms that repeats every 9.3 Å.", "No start put an electron or a hole on a chosen atom, so a lower state in which one is trapped may have been missed.", "With a U, the energy of elemental Cr has a shift that is fitted to measured formation enthalpies.", "In the compound the chemical potential of Cr is at most its element's, and wherever it is lower, the vacancy costs less by as much.", "This functional tends to spread electrons and holes that may really be localised, with a distortion and a deep level, and no starting structure was made to localise a single one.", "Only the neutral defect was calculated, though in a crystal with a gap a charged one may cost less.", "The remaining notes are on the crystal's structure and ground state.", "In our tests on oxides, the gap in r²SCAN with a U missed measured ones by 0.5 eV on average, and was about as often too wide as too narrow.", "r²SCAN+U can choose the wrong magnetic order, or give one to a crystal that really has none."], "caution": "The crystal's structure or ground state is in some doubt; see the notes after the results.", "values": {"formation_energy_with_its_atom_put_in_its_element_eV": 10.97, "the_same_with_no_atom_moved_eV": 11.83, "element_as": "Cr's fitted energy", "change_of_net_moment_muB": -4.0}, "structure": {"cell": {"a": 11.436, "b": 8.37, "c": 8.713, "beta": 113.72}, "sites": [["Cr", "8f", 0.1259, 0.2392, 0.0391], ["P", "4e", 0, 0.0426, 0.25], ["P", "8f", 0.1097, 0.4364, 0.7099], ["O", "4e", 0, 0.4796, 0.25], ["O", "8f", 0.0446, 0.3232, 0.5652], ["O", "8f", 0.0769, 0.056, 0.9047], ["O", "8f", 0.0949, 0.1474, 0.2122], ["O", "8f", 0.1856, 0.4329, 0.1754], ["O", "8f", 0.1901, 0.3417, 0.8718]], "relaxed_in": "r²SCAN+U (U = 1 eV on Cr)", "starting_structure": "a calculated one from the Materials Project"}, "ground_state": {"method": "r²SCAN+U", "program": "dft", "energy_above_hull_meV_per_atom": 12, "magnetic_order": "ferromagnetic", "kind_of_order_is_decided_in_this_method": false}, "notes_on_the_results": {"notes": ["Relaxing moves the nearest atoms: 6 O by between 0.06 Å inwards and 0.30 Å outwards. That counts only the distance from the site, and the whole move is up to 0.83 Å. The distances that shorten by 0.4 Å or more, to under 3.6 Å, are 1 O–O from 2.70 to 1.50 Å, 1 O–P from 3.74 to 2.64 Å, 1 O–P from 3.59 to 2.70 Å, 1 Cr–O from 3.93 to 3.44 Å, 1 O–P from 3.70 to 3.04 Å, 1 O–O from 3.61 to 2.96 Å and 6 more, which may include new bonds. One further O atom moves by 0.6 Å.", "The crystal's gap in r²SCAN+U is 0.08 eV, and the vacancy leaves 0.6 electrons in the conduction band or near it, and 0.6 holes in the valence band or near it. In so small a cell, the vacancy's energy can lie 0.5 eV from a lone one's.", "A learned potential (PET-OMat) gave DFT its first guess. It also pushed the atoms around this vacancy to look for other minima, and the lowest that it reached in that way led DFT to a higher form. Eight further starting structures for DFT had a new bond between two of the vacancy's anions, or one anion moved into the empty site. One of the first kind gave the lowest form. Also relaxed: the same site from its first guess, 0.01 eV higher (its largest move is O's 0.35 Å and its highest filled level lies about 0.1 eV above the valence band); the same site from a pushed guess, 0.09 eV higher (its largest move is O's 1.59 Å, its shortest new contact is O–O at 1.35 Å and its highest filled level lies about 0.0 eV above the valence band); the same site from a starting structure with bonded anions, 0.14 eV higher (its largest move is O's 0.35 Å and its highest filled level lies about 0.1 eV above the valence band); the same site from a starting structure with an anion in the empty site, 1.39 eV higher.", "The remaining notes are on the crystal's structure and ground state.", "The magnetic order is undecided, since the lowest states are too close to rank with confidence."]}, "run_times": {"this_property": ["The learned potential PET-OMat, relaxations of a supercell with a vacancy (95 atoms, 1 defect position): 3.0 min on 16 vCPUs (Intel Xeon).", "r²SCAN+U relaxation in a fixed cell, 12 runs (18 k-points, spin-polarised): from 3.5 min (96 atoms, 8 steps) to 18 min (95 atoms, 27 steps) on 16 vCPUs, summing to 1.9 h.", "r²SCAN+U single point, 8 runs (spin-polarised): from 53 s (32 atoms, 54 k-points) to 19 min (95 atoms, 144 k-points) on 16 vCPUs, summing to 73 min.", "Together these used 50 vCPU-hours.", "Its runs, timed or not, include those on the perfect crystal, but not any shared ones behind its element's energy."]}}